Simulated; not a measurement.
{"formula": "Cs2PSe5", "space_group": "P-1", "property": "effective masses", "method": {"name": "r²SCAN+rVV10 without spin–orbit coupling or phonons, as the bare bands' conductivity masses, averaged over each edge's carriers at 300 K", "program": "The DFT code and BoltzTraP2 26.3.1", "known_error": "In our tests against HSE06 with spin–orbit coupling, r²SCAN's mean masses were 8% off for the electrons of 12 semiconductors and 13% off for the holes of nine, which were mostly too light."}, "notes": ["A carrier's mass is the harmonic mean over directions.", "The distance to the next band is the least at one k-point, among the states within 0.1 eV of the edge.", "Coordinates of k are in the reciprocal axes of the conventional cell.", "The remaining notes are on the crystal's structure and ground state.", "The gap in r²SCAN+rVV10 is typically 20 to 30% too narrow, by our tests."], "structure": {"cell": {"a": 7.371, "b": 7.434, "c": 10.161, "alpha": 85.92, "beta": 88.45, "gamma": 86.04}, "sites": [["Cs", "2i", 0.1954, 0.3562, 0.361], ["Cs", "2i", 0.2176, 0.7789, 0.9676], ["P", "2i", 0.2514, 0.2886, 0.7799], ["Se", "2i", 0.0198, 0.1648, 0.7061], ["Se", "2i", 0.2708, 0.276, 0.9956], ["Se", "2i", 0.3069, 0.5421, 0.6732], ["Se", "2i", 0.4006, 0.8936, 0.4586], ["Se", "2i", 0.4897, 0.908, 0.2383]], "relaxed_in": "r²SCAN+rVV10", "starting_structure": "a calculated one from the Materials Project"}, "values": {"electron_mass_mₑ": 1.3, "electron_masses_by_direction_mₑ": {"at 17° from a": 0.61, "at 13° from [01−1]": 1.7, "at 19° from [1−1−1]": 9.0}, "electron_density_of_states_mass_mₑ": 1.8, "effective_density_of_conduction_states_at_300_K_per_cm3": 6.1e+19, "conduction_bottom_at": "zone-boundary point k = (0, 0.5, 0.5)", "distance_to_the_next_conduction_band_eV": 0.4, "hole_mass_mₑ": 2.4, "hole_masses_by_direction_mₑ": {"at 21° from the normal to the ac plane": 1.2, "at 15° from [011]": 2.8, "normal to the bc plane": 17}, "hole_density_of_states_mass_mₑ": 3.8, "effective_density_of_valence_states_at_300_K_per_cm3": 1.9e+20, "valence_top_at": "near k = (0.26, −0.03, 0.47)", "distance_to_the_next_valence_band_eV": 0.06}, "ground_state": {"method": "r²SCAN+rVV10", "program": "dft", "energy_above_hull_meV_per_atom": 1, "magnetic_order": "none"}, "run_times": {"this_property": ["r²SCAN+rVV10 single point with band energies, 5 runs (16 atoms, 18 k-points): from 14 s (bands at 50 k-points) to 52 s (bands at 320 k-points) on 16 vCPUs (AMD EPYC), summing to 3.3 min.", "r²SCAN+rVV10 single point with band energies (16 atoms, 18 k-points, bands at 1 k-point): 15 s on 4 vCPUs (AMD EPYC).", "BoltzTraP2, band interpolation and Boltzmann transport (16 atoms, 7 bands, 576 irreducible k-points): 7 s on 4 vCPUs (AMD EPYC).", "Together these used 55 vCPU-minutes."]}}